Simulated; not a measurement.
{"formula": "BaTi4O9", "space_group": "Pmmn", "property": "barrier to an ion's migration", "of": {"ion": "Ba", "charge": 2, "mechanism": "interstitial", "path": "the easiest"}, "method": {"name": "HSE06 in a supercell, on paths from nudged elastic bands in the learned potential PET-MAD", "program": "The DFT code, with UPET 0.3.1 and ASE 3.30 for the paths"}, "notes": ["The barrier is the least energy, above the lowest form of one isolated interstitial, at which the hops that were found join into an endless path. The energy to make the interstitial, its binding to other defects, and zero-point motion are left out.", "The supercell has 112 atoms and repeats every 9.9 Å, with the crystal's lattice held. The interstitial is made by adding Ba²⁺, against a uniform background charge, so no polaron goes with it. The lattice is r²SCAN's, and HSE06's own could give another barrier. The potential has no notion of charge, so its own energies may be those of another charge.", "The potential's own figures and the hops' lengths come from structures that the learned potential PET-MAD relaxed and DFT didn't. The potential was trained on r²SCAN, and has no notion of charge.", "HSE06 samples the supercell's whole zone with one special k-point.", "The search follows a limited number of forms and hops, and can miss a lower path.", "Fixed settings of the search for hops, unless a run says otherwise: BFGS relaxes the defect's forms to 0.015 eV/Å or for 150 steps, whichever comes first. Each hop is first relaxed halfway along, in up to 5 of the roomiest ways past the atoms in between. Only hops that may bear on a barrier, and a few more, get a band, by one of those ways. Another way gets one only if its middle lies below that band's top, so a lower way can be missed. A band starts with 5 to 9 images between its ends, and has springs of 1 eV/Å² and the improved tangent. FIRE moves it to 0.3 eV/Å or for 25 steps, and then, with its top image climbing and looser limits for the others, to 0.04 eV/Å or for 80 steps. A band that passes a resting place is split there. A top image that hasn't settled is then moved on its own, by BFGS. A hop is given up if its ends relax to other places, if over 0.12 eV/Å is left on its top image, or if an atom jumps over 2.2 Å between images. In a larger cell BFGS relaxes each form and saddle to 0.01 eV/Å or for 110 steps, with a saddle kept from moving along its band. Any band still running 120 minutes into the search is stopped, and so is any relaxation at 180 minutes.", "Fixed settings of DFT's correction of a hop: it takes up to 10 quasi-Newton steps, which start from the potential's force constants and move no atom over 0.2 Å. They end once the next is predicted to change the energy by under 0.02 eV, or 0.06 after the last that is allowed, and that change is added. A saddle whose first forces reach 0.15 eV/Å (rms) is also tested by a step off it, if any step is left. HSE06 takes its own such steps after the semilocal functional's, from that one's geometry and force constants wherever it has settled the cell.", "The remaining notes are on the crystal's structure and ground state.", "In a wide-gap oxide of Ti, V, Nb, Ta, Mo or W, the gap in r²SCAN is typically 0 to 15% below the measured edge of absorption, by our tests."], "caution": "Some of these results are doubtful; see the notes after them.", "values": {"barrier_eV": 3.28, "path_crosses_the_crystal": "along c", "hops_calculated_in_DFT": [{"between": "two like interstitial sites", "atoms_move_by_Å": [4.29, 2.03], "saddle_above_the_lowest_form_eV": 3.28}], "neighbours_of_the_ion_that_moves_farthest": {"at_the_limiting_saddle": "4 O at 2.40 to 2.50 Å and 4 Ti at 2.83 to 3.04 Å", "nearest_other_atom_there": "O at 2.96 Å", "nearest_O_there_had_they_not_moved": "1.66 to 2.23 Å"}, "by_the_learned_potential_alone": {"barrier_without_size_correction_eV": 3.18, "energies_along_the_limiting_hop_without_size_correction_eV": [0.0, 1.15, 3.18, 2.4, 0.96, 0.17, 0.0], "limiting_hop_bows_by_Å": 0.2}}, "structure": {"origin_choice": 2, "cell": {"a": 3.786, "b": 14.571, "c": 6.323}, "sites": [["Ba", "2a", 0.25, 0.25, 0.2118], ["Ti", "4e", 0.25, 0.538, 0.695], ["Ti", "4e", 0.25, 0.6284, 0.248], ["O", "2b", 0.25, 0.75, 0.1604], ["O", "4e", 0.25, 0.0104, 0.3485], ["O", "4e", 0.25, 0.0994, 0.7593], ["O", "4e", 0.25, 0.5956, 0.938], ["O", "4e", 0.25, 0.6511, 0.5431]], "relaxed_in": "r²SCAN", "starting_structure": "a calculated one from the Materials Project"}, "ground_state": {"method": "r²SCAN", "program": "dft", "energy_above_hull_meV_per_atom": 9, "magnetic_order": "none"}, "notes_on_the_results": {"notes": ["As the potential relaxes it in this supercell, without DFT, the interstitial is at (0.25, 0.25, 0.53), with 8 O at 2.57 to 2.68 Å and 4 Ti at 3.13 Å.", "The barrier isn't corrected for the strain between the defect and its periodic copies, which is often worth 0.1 eV. The potential's correction, from a cell of 224 atoms (12.7 Å), wasn't applied, since not every form and saddle could be followed into that cell.", "For comparison, r²SCAN by the DFT code puts the limiting saddle 3.22 eV above the same form of the interstitial, in the same supercell, where HSE06 has 3.28. r²SCAN's forces were already small for the interstitial, which it left as the potential had relaxed it.", "On the interstitial as the potential had relaxed it, HSE06 found forces of 0.22 eV/Å (rms), and took 1 step, which moved atoms by up to 0.09 Å. On the saddle as r²SCAN had relaxed it, HSE06 found forces of 0.19 eV/Å (rms), and took 1 step, which moved atoms by up to 0.07 Å.", "Of 2 candidate hops, the potential has a finished band for each. With no correction for the cell's size, it has the limiting hop's top at 3.18 eV. The lowest hop that this calculation left to the potential is one of 3.79 Å along a, with its top at 4.63 eV.", "The potential's own barrier is rough, as any over 3 eV is, since a potential learns few cells that are so squeezed.", "In the supercell the potential has 3.18 eV for the saddle that limits its own easiest path, and on the same structures, with no atom moved, a second potential, PET-OMat, has 3.18 eV."]}, "run_times": {"this_property": ["HSE06 single point, 6 runs: from 14 s (28 atoms, 12 k-points) to 2.0 min (113 atoms, 1 k-point, charged cell) on 16 vCPUs (AMD EPYC), summing to 9.6 min.", "r²SCAN single point, 4 runs: from 11 s (28 atoms, 12 k-points) to 49 s (113 atoms, 1 k-point, charged cell) on 4 vCPUs (AMD EPYC), summing to 2.6 min.", "The learned potential PET-MAD, relaxations and nudged elastic bands for an interstitial's hops, then single points of the smaller cell in PET-OMat (113 atoms, at least 2 paths, minima and saddles relaxed again with 225 atoms): 13 min on 16 vCPUs (AMD EPYC).", "The learned potential PET-MAD, finite-difference Hessian to precondition DFT's steps, 2 runs (113 atoms): 1.9 to 2.1 min each on 4 vCPUs.", "Together these used 6.4 vCPU-hours."]}}